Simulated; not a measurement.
{"formula": "Nb7P4", "space_group": "C2/m", "property": "electric field gradients and quadrupole couplings", "method": {"name": "r²SCAN", "program": "dft", "known_error": "In our tests on 74 crystals, 83 quadrupole couplings of various elements lay typically 10% from the measured ones, and within 25% four times in five, though small ones can be far off."}, "notes": ["The gradients are for atoms at rest. Vzz is the tensor's principal value of largest size. A coupling is the size of eQVzz/h, for the isotope's tabulated quadrupole moment Q (Stone, IAEA, INDC(NDS)-0833, 2021). A site's number counts its element's sites in the structure's order."], "caution": "Some of these results are doubtful; see the notes after them.", "structure": {"cell": {"a": 14.994, "b": 3.451, "c": 13.877, "beta": 104.83}, "sites": [["Nb", "2a", 0, 0, 0], ["Nb", "2d", 0, 0.5, 0.5], ["Nb", "4i", 0.0035, 0, 0.6652], ["Nb", "4i", 0.175, 0, 0.5408], ["Nb", "4i", 0.1951, 0, 0.3119], ["Nb", "4i", 0.2096, 0, 0.8], ["Nb", "4i", 0.3375, 0, 0.0276], ["Nb", "4i", 0.4314, 0, 0.8276], ["P", "4i", 0.0641, 0, 0.8494], ["P", "4i", 0.1741, 0, 0.1123], ["P", "4i", 0.3694, 0, 0.3358], ["P", "4i", 0.3737, 0, 0.602]], "relaxed_in": "r²SCAN", "starting_structure": "a measured one from the Crystallography Open Database"}, "values": {"sites": {"Nb1": {"Vzz_1e21_V_per_m2": 5.18, "asymmetry": 0.27, "Vzz_axis": "at 71° to its shortest bond (to P)", "isotope": "93Nb", "quadrupole_coupling_size_MHz": 40.1, "highest_NQR_line_MHz": 6.64}, "Nb2": {"Vzz_1e21_V_per_m2": -5.31, "asymmetry": 0.96, "Vzz_axis": "along b", "isotope": "93Nb", "quadrupole_coupling_size_MHz": 41.1, "highest_NQR_line_MHz": 6.31}, "Nb3": {"Vzz_1e21_V_per_m2": -4.28, "asymmetry": 0.86, "Vzz_axis": "at 16° to its shortest bond (to P)", "isotope": "93Nb", "quadrupole_coupling_size_MHz": 33.1, "highest_NQR_line_MHz": 5.18}, "Nb4": {"Vzz_1e21_V_per_m2": 1.61, "asymmetry": 0.43, "Vzz_axis": "at 68° to its shortest bond (to P)", "isotope": "93Nb", "quadrupole_coupling_size_MHz": 12.5, "highest_NQR_line_MHz": 2.05}, "Nb5": {"Vzz_1e21_V_per_m2": 3.92, "asymmetry": 0.6, "Vzz_axis": "towards a neighbouring P", "isotope": "93Nb", "quadrupole_coupling_size_MHz": 30.3, "highest_NQR_line_MHz": 4.9}, "Nb6": {"Vzz_1e21_V_per_m2": -6.4, "asymmetry": 0.2, "Vzz_axis": "towards a neighbouring P", "isotope": "93Nb", "quadrupole_coupling_size_MHz": 49.5, "highest_NQR_line_MHz": 8.22}, "Nb7": {"Vzz_1e21_V_per_m2": -2.61, "asymmetry": 0.04, "Vzz_axis": "at 59° to its shortest bond (to P)", "isotope": "93Nb", "quadrupole_coupling_size_MHz": 20.2, "highest_NQR_line_MHz": 3.36}, "Nb8": {"Vzz_1e21_V_per_m2": -3.59, "asymmetry": 0.43, "Vzz_axis": "at 54° to its shortest bond (to P)", "isotope": "93Nb", "quadrupole_coupling_size_MHz": 27.8, "highest_NQR_line_MHz": 4.56}, "P1": {"Vzz_1e21_V_per_m2": -1.66, "asymmetry": 0.76}, "P2": {"Vzz_1e21_V_per_m2": 2.67, "asymmetry": 0.9}, "P3": {"Vzz_1e21_V_per_m2": -0.51, "asymmetry": 0.89}, "P4": {"Vzz_1e21_V_per_m2": 2.79, "asymmetry": 0.87}}}, "ground_state": {"method": "r²SCAN", "program": "dft", "energy_above_hull_meV_per_atom": 0, "magnetic_order": "none"}, "notes_on_the_results": {"notes": ["By Löwdin's projections, Nb1's d orbitals hold 4.36 electrons, and dxy + dx²−y² − (dxz + dyz)/2 − dz² is +0.06, with z along the axis of Vzz; Nb2's d orbitals hold 4.35 electrons, and dxy + dx²−y² − (dxz + dyz)/2 − dz² is −0.11, with z along the axis of Vzz; Nb6's d orbitals hold 4.47 electrons, and dxy + dx²−y² − (dxz + dyz)/2 − dz² is −0.16, with z along the axis of Vzz. These counts move charge from anions to cations, so they compare only between sites with like neighbours, and to about 0.03 electron. A positive imbalance makes Vzz more positive, but uneven p orbitals, which aren't counted, often outweigh it.", "At P1, P2, P3 and P4, a coarser mesh of k-points may change the gradient by up to a quarter, or by 0.04 × 10²¹ V/m² where it is small.", "Where the asymmetry is near 1, Vzz's sign and axis say little."]}, "run_times": {"this_property": ["r²SCAN single point with electric field gradients, 2 runs (22 atoms): 23 s (300 k-points) and 45 s (640 k-points) on 16 vCPUs (AMD EPYC).", "r²SCAN single point (22 atoms, 300 k-points): 31 s on 16 vCPUs (AMD EPYC).", "Together these used 26 vCPU-minutes."]}}